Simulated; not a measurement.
{"formula": "KNaTiO3", "space_group": "C2/c", "property": "relaxed structure and formation energy", "method": {"name": "r²SCAN", "program": "dft", "known_error": "On oxides and halides in our tests, it missed measured formation enthalpies by 0.07 eV per atom and volumes by 1% on average. Its competing phases and elements may have used one too. Put on one zero, their energies agreed within 0.13 meV per atom in nine of ten, but about one magnetic run in fifty ended in another state."}, "notes": ["A learned potential took the relaxation's first steps, and DFT finished it. No distortion of lower symmetry was looked for, except any that an order of spins or orbitals brings, so the crystal may be unstable against one.", "The hull is built from a list of measured and predicted phases of these elements, in the same method. Most of those were relaxed by a learned potential and then loosely by DFT, which in a few left the potential's cell as it was.", "In our tests the cohesive energies of 22 transition metals missed by 0.4 eV per atom on average, and a compound carries its elements' errors in proportion.", "A label such as O1 counts that element's sites, in the structure's order.", "The formation energy is relative to bcc K, bcc Na, ω-Ti (lower in r²SCAN than its usual form) and O₂ molecules.", "Our list of phases has no other structure of this formula, so none was compared.", "In a wide-gap oxide of Ti, V, Nb, Ta, Mo or W, the gap in r²SCAN is typically 0 to 15% below the measured edge of absorption, by our tests."], "values": {"formation_energy_eV_per_atom": -2.677, "energy_above_hull_meV_per_atom": 0, "cohesive_energy_eV_per_atom": 5.2, "band_gap_eV": 4.14, "gap_is_direct": false, "least_direct_gap_eV": 4.17, "density_g_per_cm3": 3.07, "volume_Å3_per_atom": 14.23, "magnetic_order": "none", "dimensions_of_bonding": 3, "is_polar": false, "nearest_neighbours_Å": {"Ti–O": 1.76, "Na–O": 2.28, "K–O": 2.78}, "neighbours": {"K": "8 O at 2.78 to 3.12 Å [distorted KO₈ cube; 4 more O at 3.64 to 3.72 Å]", "Na": "5 O (1 at 2.28, 2 at 2.30 and 2 at 2.32 Å)", "Ti": "5 O (1 at 1.76, 2 at 1.91 and 2 at 2.00 Å)", "O1": "1 Ti at 1.76 Å, 1 Na at 2.28 Å and 4 K (2 at 2.78 and 2 at 2.89 Å)", "O2": "2 Ti at 1.91 and 2.00 Å (99° apart), 2 Na at 2.30 and 2.32 Å and 2 K at 3.07 and 3.12 Å"}, "shortest_distances_of_other_pairs_Å": {"Ti–Ti": 2.97, "Na–Na": 3.21, "Na–Ti": 3.22, "K–Na": 3.24, "K–Ti": 3.46, "K–K": 3.71}, "lowest_mixture_of_other_formulas": [{"formula": "K2TiO3", "space_group": "Cmcm", "share_of_atoms": 0.5, "formation_energy_eV_per_atom": -2.655, "structure_is_from": "the Materials Project"}, {"formula": "Na2TiO3", "space_group": "C2/c", "share_of_atoms": 0.5, "formation_energy_eV_per_atom": -2.663, "structure_is_from": "Alexandria"}], "energy_above_that_mixture_meV_per_atom": -18}, "structure": {"cell": {"a": 5.763, "b": 10.953, "c": 5.457, "beta": 97.42}, "sites": [["K", "4e", 0, 0.237, 0.25], ["Na", "4e", 0, 0.9227, 0.25], ["Ti", "4e", 0, 0.5532, 0.25], ["O", "4e", 0, 0.7142, 0.25], ["O", "8f", 0.215, 0.4755, 0.4959]], "relaxed_in": "r²SCAN", "before_relaxation": {"source": "a calculated one from the Materials Project", "space_group": "C2/c", "cell": {"a": 5.847, "b": 11.119, "c": 5.513, "beta": 97.42}, "sites": [["K", "4e", 0, 0.2371, 0.25], ["Na", "4e", 0, 0.9224, 0.25], ["Ti", "4e", 0, 0.5529, 0.25], ["O", "4e", 0, 0.7132, 0.25], ["O", "8f", 0.2139, 0.4755, 0.4954]]}}, "notes_on_the_results": {"notes": ["Through its 5 O, Na shares edges with 2 Na and 2 Ti, and corners with 5 Ti. Through its 5 O, Ti shares edges with 2 Na and 2 Ti, and corners with 5 Na. That count leaves out K.", "The relaxed crystal is itself among the listed phases, one from the Materials Project, and the Materials Project or the COD lists a sample in its space group.", "No moments survive from a start with parallel spins.", "The band gap is indirect, from the zone-boundary point k = (0, 1, 0) to Γ. The least direct gap lies at Γ. Here k is in the reciprocal axes of the conventional cell."]}, "run_times": {"relaxation_and_ground_state": ["r²SCAN single point, 2 runs (12 atoms): 12 s (64 k-points, spin-polarised) and 17 s (240 k-points) on 4 vCPUs (AMD EPYC).", "r²SCAN relaxation (12 atoms, 64 k-points, 5 steps): 9 s on 4 vCPUs (AMD EPYC).", "r²SCAN single point with band energies (12 atoms, 64 k-points, bands at 119 k-points): 9 s on 16 vCPUs (AMD EPYC).", "r²SCAN single point with band energies (12 atoms, 64 k-points, bands at 21 k-points): 10 s on 4 vCPUs (AMD EPYC).", "Together these used 5.6 vCPU-minutes."]}}